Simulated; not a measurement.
{"formula": "Mg2B2O5", "space_group": "P-1", "property": "Seebeck coefficient against doping and temperature", "of": {"carriers": "electrons"}, "method": {"name": "Boltzmann equation at a constant relaxation time, on HSE06's bands with spin–orbit coupling, as our own script fitted them to its levels and r²SCAN's", "program": "The DFT code and BoltzTraP2 26.3.1", "known_error": "In our only tests with gaps over 1 eV in r²SCAN, on three oxides and TiCoSb, whose gaps reach 2.2 eV, it fell short of all 14 measured coefficients, typically by a third. Our checks add no k-points between the lines that a note describes, so a value can occasionally be off by several times what they show, above all where many bands cross near an edge, as in a supercell."}, "notes": ["Each mass is that of one parabolic band with as many electrons and the same conductivity or Seebeck coefficient.", "The values without an axis are for grains of all orientations side by side. In so low a symmetry the axes are the conductivity's principal ones, which are found anew at each doping and temperature.", "While one sign of carrier conducts, the coefficient depends on how the relaxation time changes with energy, and not on its length. The second set of values has scattering in proportion to the density of states, which in doped crystals missed measurements by more, nearly always falling short, and sometimes had the wrong sign.", "The highest power factor is sought among the dopings of 10¹⁷ to 10²¹ per cm³ that give the coefficient the carriers' own sign, and leave the Fermi level within 0.5 eV of the gap.", "Doping only moves the Fermi level in the static crystal's bands, which is crude at 10²¹ per cm³. Phonon drag and polarons are left out, and whether the crystal can be so doped or so heated isn't calculated.", "The remaining notes are on the crystal's structure and ground state.", "The gap in r²SCAN is typically 20 to 30% too narrow, by our tests."], "caution": "Some of these results are doubtful; see the notes after them.", "values": {"net_doping_per_cm3": [1e+18, 1e+19, 1e+20, 1e+21], "seebeck_coefficient_microvolt_per_K": {"300 K": [-400, -210, -66, null], "600 K": [-490, -295, -121, null], "900 K": [-543, -346, -163, null]}, "seebeck_coefficient_with_scattering_by_density_of_states_microvolt_per_K": {"300 K": [-356, -170, -43, null], "600 K": [-444, -250, -86, null], "900 K": [-495, -299, -121, null]}, "seebeck_coefficient_by_axis_microvolt_per_K": {"best conducting": {"300 K": [-401, -211, -67, null], "600 K": [-491, -296, -122, null], "900 K": [-545, -348, -164, null]}, "second": {"300 K": [-400, -210, -66, null], "600 K": [-490, -294, -120, null], "900 K": [-542, -346, -162, null]}, "third": {"300 K": [-400, -210, -65, null], "600 K": [-489, -294, -120, null], "900 K": [-542, -345, -161, null]}}, "conductivity_over_relaxation_time_1e18_per_ohm_m_s": {"300 K": [0.059, 0.58, 5.7, null], "600 K": [0.057, 0.57, 5.6, null], "900 K": [0.056, 0.56, 5.5, null]}, "conductivity_over_relaxation_time_by_axis_1e18_per_ohm_m_s": {"best conducting": {"300 K": [0.075, 0.75, 7.4, null], "600 K": [0.074, 0.74, 7.3, null], "900 K": [0.073, 0.73, 7.2, null]}, "second": {"300 K": [0.053, 0.53, 5.1, null], "600 K": [0.052, 0.52, 5.0, null], "900 K": [0.051, 0.51, 4.9, null]}, "third": {"300 K": [0.047, 0.47, 4.5, null], "600 K": [0.046, 0.46, 4.5, null], "900 K": [0.045, 0.45, 4.4, null]}}, "fermi_level_above_the_conduction_band_bottom_eV": {"300 K": [-0.05, 0.01, 0.16, null], "600 K": [-0.16, -0.04, 0.14, null], "900 K": [-0.3, -0.11, 0.12, null]}, "conductivity_mass_in_electron_masses": {"300 K": [0.48, 0.48, 0.5, null], "600 K": [0.49, 0.49, 0.5, null], "900 K": [0.5, 0.5, 0.51, null]}, "seebeck_mass_in_electron_masses": {"300 K": [0.48, 0.49, 0.49, null], "600 K": [0.49, 0.49, 0.49, null], "900 K": [0.49, 0.49, 0.49, null]}, "highest_power_factor_over_relaxation_time_1e10_W_per_m_K2_s": {"300 K": 3.0, "600 K": 8.2, "900 K": 15}, "doping_at_that_power_factor_per_cm3": {"300 K": 3e+19, "600 K": 8e+19, "900 K": 2e+20}, "seebeck_coefficient_at_that_power_factor_microvolt_per_K": {"300 K": -132, "600 K": -133, "900 K": -134}, "gap_of_these_bands_eV": 7.17}, "structure": {"cell": {"a": 3.111, "b": 6.162, "c": 9.202, "alpha": 104.43, "beta": 90.26, "gamma": 92.08}, "sites": [["Mg", "2i", 0.2313, 0.2098, 0.3543], ["Mg", "2i", 0.2657, 0.6271, 0.8973], ["B", "2i", 0.1644, 0.1205, 0.8308], ["B", "2i", 0.1995, 0.6817, 0.3569], ["O", "2i", 0.0632, 0.8618, 0.3001], ["O", "2i", 0.2357, 0.3042, 0.9466], ["O", "2i", 0.2416, 0.4775, 0.2583], ["O", "2i", 0.2708, 0.7249, 0.5053], ["O", "2i", 0.2771, 0.9069, 0.8197]], "relaxed_in": "r²SCAN", "starting_structure": "a measured one from the Crystallography Open Database"}, "ground_state": {"method": "r²SCAN", "program": "dft", "energy_above_hull_meV_per_atom": 0, "magnetic_order": "none"}, "notes_on_the_results": {"notes": ["The bands are r²SCAN's, corrected by a fit to HSE06's own levels at 45 k-points. Near the edges the fit misses a point that is left out of it by about 4 meV, on average.", "The bands have a gap of 7.17 eV, against a gap of 6.04 eV in r²SCAN with spin–orbit coupling.", "Within 0.3 eV of their bottom, the conduction bands have minima at Γ (one valley).", "The sums count the calculated bands' states within 1.2 eV of the band edges, with BoltzTraP2's limit on the Fermi function's argument (fd._FD_XMAX) set to 60. For the second set, our script finds the mean squared velocity at each energy in bins of 0.005 meV, on up to eight randomly shifted k-meshes.", "BoltzTraP2 interpolated the bands from 2,084 k-points that symmetry leaves distinct, and misses further points near the edges by about 1 meV. The crystal's lattice planes lie up to 8.9 Å apart, so each k-point near a band edge was put on a line of 16 across the zone, at right angles to those planes. As a check, the sums were repeated with lines of half as many, and with a Fourier series that is smoother from one line to the next, each time with other random shifts. That changes the given tables of Seebeck coefficients and conductivities by 1% or less, with a coefficient's size taken as at least 86 μV/K and at most 500.", "A null Seebeck coefficient at one doping is where the Fermi level would lie over 0.5 eV beyond the gap, which wasn't calculated."]}, "run_times": {"this_property": ["r²SCAN+SOC single point with band energies, 19 runs (18 atoms, 60 k-points): from 13 s (bands at 14 k-points) to 2.5 min (bands at 129 k-points) on 16 vCPUs, summing to 14 min.", "Gaussian-process model of a hybrid's correction to the bands, 3 runs: 1 to 2 s each on 4 vCPUs (Intel Xeon), summing to 5 s.", "HSE06+SOC single point with band energies, 2 runs (18 atoms, 24 k-points, light settings): 97 s (bands at 18 k-points) and 1.7 min (bands at 13 k-points) on 16 vCPUs (AMD EPYC).", "BoltzTraP2, band interpolation and Boltzmann transport, 3 runs (18 atoms, 11 bands): from 45 s (1,044 irreducible k-points) to 75 s (2,084 irreducible k-points) on 4 vCPUs (AMD EPYC), summing to 3.1 min.", "BoltzTraP2, band interpolation and search for valleys (18 atoms, 11 bands, 292 irreducible k-points): 6 s on 4 vCPUs (AMD EPYC).", "Together these used 4.9 vCPU-hours."]}}